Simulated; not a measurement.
{"formula": "Ca2V(PO4)(P2O7)", "space_group": "P2_1/c", "property": "orbital make-up of the electronic states", "method": {"name": "r²SCAN+U (U = 1 eV on V), with Löwdin's projections of the states", "program": "our DFT code", "known_error": "In our tests on eleven compounds of Cr to Ni, VASP's U, which acts on other orbitals than our DFT code's, gave the d states 1 to 9 points more of the valence edge, in one made the lowest empty state another band's, and moved the d states' centre up by up to 0.4 eV and the anion's p down by up to 0.6 in the five where those were compared, while another choice of orbitals often changes a share by 10 to 60% of itself."}, "notes": ["Our DFT code projects the states on free atoms' orbitals, made orthogonal by Löwdin's method, and our own script averages over energy, so counts and shares are approximate.", "A shell's centre is the mean energy of the middle 80% of its filled states, over all its element's atoms, and its marks are the means around their 10% and 90% points. Its count includes its share of the bonds, so a formally empty shell has one too.", "What a shell has below the lowest energy that is counted, as in the 2s bands of N, O and F, is left out, so its count can be short.", "Energies are from the valence-band top, and states are counted down to −12 eV. A shell may have gaps between its marks, so its centre is a mean and needn't be a level. Weight in a distant band can pull a mark far out, and the centre too.", "The U lowers the filled states of the shell that it acts on and raises the empty ones, so these figures depend on its size.", "The shares of the highest filled and the lowest empty state are means over any states that are degenerate with them. Those within 0.3 eV can differ, since a flatter band nearby can outweigh that state.", "The rest of the states lies in shells that aren't named, such as most elements' outer s, or in no orbital, as between the atoms. Most metals' empty p shells aren't projected on, so their neighbours' counts and shares take in part of that weight.", "The empty d shell of Ca is projected on for the shares, and not for the counts.", "The d shell of Ca is wide enough to take in part of the neighbours' states, so its weight in the filled states can be too high.", "The remaining notes are on the crystal's structure and ground state.", "In our tests on oxides, the gap in r²SCAN with a U missed measured ones by 0.5 eV on average, and was about as often too wide as too narrow.", "r²SCAN+U can choose the wrong magnetic order, or give one to a crystal that really has none."], "caution": "The crystal's structure or ground state is in some doubt; see the notes after the results.", "structure": {"cell": {"a": 6.407, "b": 6.64, "c": 19.055, "beta": 99.13}, "sites": [["Ca", "4e", 0.1664, 0.1469, 0.0779], ["Ca", "4e", 0.1678, 0.0089, 0.7716], ["V", "4e", 0.446, 0.6457, 0.1225], ["P", "4e", 0.0716, 0.1573, 0.4112], ["P", "4e", 0.3156, 0.5085, 0.7264], ["P", "4e", 0.3292, 0.7031, 0.9509], ["O", "4e", 0.027, 0.1714, 0.9584], ["O", "4e", 0.1314, 0.558, 0.126], ["O", "4e", 0.1743, 0.6652, 0.7523], ["O", "4e", 0.1844, 0.1786, 0.2036], ["O", "4e", 0.1914, 0.5076, 0.9651], ["O", "4e", 0.1894, 0.6603, 0.4019], ["O", "4e", 0.226, 0.2082, 0.3603], ["O", "4e", 0.4093, 0.7206, 0.5256], ["O", "4e", 0.4057, 0.5785, 0.6586], ["O", "4e", 0.4811, 0.1272, 0.5829], ["O", "4e", 0.4844, 0.5381, 0.2193]], "relaxed_in": "r²SCAN+U (U = 1 eV on V)", "starting_structure": "a measured one from the Crystallography Open Database"}, "values": {"filled_shells": {"V 3d": {"electrons_per_atom": 3.0, "centre_eV": -1.98, "lower_mark_eV": -6.6, "upper_mark_eV": 0.0}, "P 3p": {"electrons_per_atom": 1.1, "centre_eV": -6.28, "lower_mark_eV": -9.1, "upper_mark_eV": -3.7}, "O 2p": {"electrons_per_atom": 5.1, "centre_eV": -4.03, "lower_mark_eV": -7.4, "upper_mark_eV": -1.8}}, "shares_within_0.3_eV_of_the_valence_band_top_percent": {"V 3d": 77, "O 2p": 20, "P 3p": 1, "the rest": 2}, "shares_within_0.3_eV_of_the_conduction_band_bottom_percent": {"V 3d": 86, "O 2p": 11, "P 3p": 1, "the rest": 2}, "shares_of_the_highest_filled_state_percent": {"V 3d": 72, "O 2p": 25, "P 3p": 1, "the rest": 2}, "shares_of_the_lowest_empty_state_percent": {"V 3d": 88, "O 2p": 9, "P 3p": 2, "the rest": 2}, "other_spins_edge_below_the_valence_band_top_eV": 1.27, "other_spins_edge_above_the_conduction_band_bottom_eV": 1.27, "top_and_bottom_have_opposite_spins": false}, "ground_state": {"method": "r²SCAN+U", "program": "our DFT code", "energy_above_hull_meV_per_atom": 0, "magnetic_order": "ferromagnetic", "kind_of_order_is_decided_in_this_method": false}, "notes_on_the_results": {"notes": ["The remaining notes are on the crystal's structure and ground state.", "The magnetic order is undecided, since the lowest states are too close to rank with confidence.", "The electrons with a U may settle in several states, and this is the lowest that a search found in this cell."]}, "run_times": {"this_property": ["Our DFT code, r²SCAN+U single point with density of states, 2 runs (68 atoms, 48 k-points, 243-point k-mesh for the density of states, spin-polarised): 9.0 min each on 16 vCPUs (AMD EPYC).", "Of these, the runs added for the analysis of the shells (methods run: r²SCAN+U) used 2.4 vCPU-hours.", "Of these, the runs added for the analysis of the band edges (methods run: r²SCAN+U) used 2.4 vCPU-hours.", "A calculation may also rest on runs that weren't added for it."]}}